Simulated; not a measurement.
{"material": "amorphous SiO₂/largely crystalline HfO₂ with an oxide layer of 50% Po and 50% Th", "family": "dipole layers between amorphous silica and largely crystalline hafnia", "design": {"dopant": "Th", "codopant": "Po", "share": 50}, "added_cations_1e14_per_cm2": {"Po": 3.63, "Th": 3.63}, "method": "Learned potentials made this structure. NEP89 quenched the two films, and PET-MAD relaxed them, and then, with every mass set to 25 u, melted the middle of the stack at 5000 K, held it at 3200 K for 4.5 ps, cooled it to 1400 K in 9 ps and then to 100 K, and relaxed it. r²SCAN at 500 eV (PAW, Γ point, dipole correction) then relaxed it for up to 12 steps, towards 0.12 eV/Å. Atoms tagged 0 stayed where the potentials put them, and those tagged 2 moved as one body. The undoped stacks' and crystalline oxides' values were calculated beforehand in the DFT code, with the same PAW files. A threshold shift is the vacuum step of a blank, which is the same stack with a layer of HfO₂, less this stack's.", "check_against_measurements": "This method missed its check: for six elements, differences between mean shifts were 0.32 V off, where 0.25 was allowed and predicting no change gives 0.44. That supports a large change's direction, and not its size. The other quantities are unchecked. No measured shift was compared for Po. No measured shift was compared for Th.", "limits": "There is no silicon channel, gate metal or fixed charge, and the layer was put at the interface by hand. The potentials have no explicit long-range electrostatics. PET-MAD's energies favour large dipoles more than r²SCAN's do, so it probably exaggerates differences between layers. The slab's free faces can set its gap. The melt's height is fixed by an assumed volume for each oxide, which the added thickness mostly repeats.", "note": "This is one small glass. Its step scatters from glass to glass by 0.6 to 1.2 V, depending on the layer, so only the mean of many is a prediction. A state's shares are as the DFT code divides it among the atoms, and another division would give other shares.", "zero_of_the_shifts": "The blank only adds HfO₂ to HfO₂, which should shift nothing, yet its vacuum step lies 0.26 ± 0.05 V from that of the stack with no layer, for an unknown cause. So the zero of these shifts is unsure by about that much, and those from the blank were mostly more negative than the measured ones.", "threshold_shift_of_all_cells_V": {"mean": -0.834, "standard_error": 0.07, "cells": 127, "mean_from_the_stack_with_no_layer": -0.569}, "r2SCAN": {"vacuum_step_hafnia_less_silica_eV": -1.377, "slab_gap_eV": 3.72, "highest_filled_state_shares": {"O": 0.94, "Si": 0.01, "Hf": 0.02, "Th": 0.02, "Po": 0.01}, "lowest_empty_state_shares": {"O": 0.46, "Si": 0.02, "Hf": 0.01, "Th": 0.03, "Po": 0.48}, "threshold_shift_V": -0.3, "largest_force_left_eV_per_angstrom": 0.254, "dopants": {"Po": {"effective_coordination_number": 3.59, "oxygen_bond_angstrom": 2.055, "share_of_its_oxygens_on_Si": 0.5, "share_of_its_oxygens_on_Hf": 0.08}, "Th": {"effective_coordination_number": 5.37, "oxygen_bond_angstrom": 2.339, "share_of_its_oxygens_on_Si": 0.62, "share_of_its_oxygens_on_Hf": 0.29}}, "Si_O_Si_bridges": 38, "oxygens_on_one_Si": 20, "O_O_bonds": 0}, "structure_from_the_learned_potentials": {"cell_angstrom": [10.5, 10.5, 30.0], "elements": "O O O O Si O O Si Si Si O O Si O O O O Si Si O O O O O Si Si O Si O O O O O Si Si Si O Si Si Si Si O O O O O O Si O O O O O O O O O O Si Si Si O O Si O O Si O O O Si O O O Hf O O Hf O O O Hf O O Hf O Hf Hf O O O O Hf Hf Hf O O O Hf Hf O O O O O O O Hf Hf Hf Hf O O Hf Hf O O O O Hf O O Hf Hf O Hf O Hf O O O Hf O O O O O O Hf O O O O O O O O Th O Po O O Th Th O O O O Po O O O O O Po O Th Po", "tags": "010010111110011101101110100110101000000001110010011010100001000001101110212112121222212221121112211222222211111112221111121121121212121222221211111111111111111111111111", "positions_angstrom": [[6.782, 2.084, 7.623], [9.067, 8.419, 10.81], [2.41, 1.189, 8.421], [6.141, 0.869, 5.384], [1.327, 6.818, 12.093], [6.708, 7.78, 6.652], [9.412, 5.749, 17.045], [0.043, 2.08, 11.044], [10.393, 5.116, 9.925], [5.572, 6.319, 11.336], [0.766, 4.792, 18.956], [4.824, 8.987, 5.505], [7.979, 6.825, 7.07], [5.551, 9.964, 12.247], [4.611, 6.17, 10.031], [0.979, 6.079, 10.677], [10.348, 5.186, 8.306], [2.424, 0.453, 9.861], [8.332, 7.2, 9.998], [9.706, 1.882, 8.026], [1.426, 1.301, 10.795], [5.771, 4.763, 11.894], [8.954, 5.743, 10.351], [5.014, 4.557, 7.821], [5.266, 0.688, 11.276], [10.426, 5.354, 6.69], [1.465, 5.712, 6.238], [6.171, 9.573, 15.72], [2.082, 9.413, 9.478], [2.702, 5.34, 8.516], [0.028, 3.577, 10.419], [10.083, 3.88, 6.134], [6.194, 9.735, 17.356], [9.359, 0.531, 8.86], [7.016, 2.098, 6.011], [4.957, 0.007, 6.112], [5.346, 5.989, 5.562], [6.513, 0.741, 8.481], [1.21, 9.049, 8.144], [5.143, 7.518, 6.172], [9.977, 2.309, 6.48], [6.86, 7.082, 10.69], [10.349, 2.264, 12.653], [3.987, 1.819, 18.772], [9.336, 6.486, 6.195], [7.905, 10.429, 8.499], [3.766, 0.43, 10.726], [2.366, 6.455, 7.389], [0.948, 1.643, 6.145], [5.061, 7.066, 12.674], [6.188, 0.967, 10.002], [7.331, 5.355, 7.259], [10.43, 7.15, 12.962], [8.602, 1.874, 5.671], [4.101, 3.645, 10.187], [1.222, 7.476, 7.934], [6.362, 3.542, 5.61], [3.753, 7.246, 7.035], [2.174, 0.802, 6.825], [8.736, 5.236, 15.658], [5.979, 4.816, 6.54], [10.334, 9.829, 8.419], [5.356, 10.391, 7.71], [4.13, 4.898, 9.137], [1.809, 9.721, 6.796], [5.806, 5.917, 17.066], [4.698, 3.528, 11.718], [3.577, 0.885, 6.004], [9.417, 1.093, 10.387], [3.464, 3.53, 12.789], [1.899, 8.279, 16.535], [8.545, 7.534, 8.39], [7.63, 5.579, 22.79], [7.654, 4.462, 18.905], [2.378, 6.698, 23.086], [9.419, 4.166, 20.627], [5.685, 3.314, 14.549], [9.38, 1.447, 23.088], [3.531, 4.654, 15.377], [7.628, 8.105, 22.598], [5.375, 8.285, 15.116], [4.128, 4.115, 24.186], [4.12, 2.858, 22.603], [5.879, 8.071, 24.549], [2.378, 1.45, 23.088], [5.971, 2.07, 17.259], [5.881, 6.697, 23.081], [4.128, 9.364, 24.184], [2.381, 5.264, 24.616], [0.668, 1.902, 18.827], [10.406, 7.462, 18.771], [0.626, 8.105, 22.6], [7.616, 8.165, 20.541], [2.349, 0.565, 18.837], [4.105, 3.091, 20.423], [5.882, 5.263, 24.61], [0.627, 2.856, 22.605], [2.28, 8.11, 12.015], [5.75, 0.637, 18.873], [5.88, 1.447, 23.086], [9.38, 2.82, 24.558], [2.376, 8.072, 24.556], [5.879, 0.011, 24.613], [2.38, 0.013, 24.614], [4.128, 0.332, 22.794], [7.628, 2.855, 22.602], [2.339, 0.56, 13.847], [9.376, 5.611, 19.143], [7.624, 3.046, 20.442], [0.751, 3.213, 20.469], [4.374, 8.335, 20.484], [2.308, 7.265, 20.714], [2.458, 4.354, 20.754], [0.629, 9.36, 24.185], [7.63, 9.36, 24.183], [9.38, 0.01, 24.614], [4.307, 7.055, 19.045], [3.858, 9.944, 19.507], [2.177, 6.828, 17.327], [9.614, 0.576, 19.317], [9.347, 6.853, 20.984], [7.63, 0.33, 22.796], [2.576, 5.811, 19.126], [5.9, 5.618, 19.054], [9.378, 8.068, 24.552], [0.415, 8.25, 20.478], [1.486, 2.996, 14.905], [7.631, 4.113, 24.183], [5.763, 1.668, 20.825], [9.378, 5.262, 24.612], [2.384, 1.747, 20.879], [0.63, 4.112, 24.189], [9.134, 9.45, 20.455], [5.878, 2.823, 24.554], [5.945, 6.919, 20.965], [0.63, 0.329, 22.795], [0.631, 5.577, 22.796], [2.378, 2.822, 24.56], [9.381, 6.696, 23.083], [4.12, 8.107, 22.6], [9.482, 1.746, 21.012], [4.128, 5.581, 22.795], [0.991, 10.021, 19.866], [9.406, 10.209, 17.57], [5.871, 4.181, 20.621], [2.684, 7.967, 15.115], [4.097, 4.542, 18.844], [8.84, 8.24, 16.938], [10.132, 10.037, 13.044], [8.92, 8.502, 12.89], [0.353, 8.07, 15.977], [7.666, 7.086, 18.855], [1.401, 5.588, 15.174], [3.807, 8.973, 13.362], [7.567, 4.156, 15.836], [5.515, 0.425, 15.037], [2.0, 5.781, 13.13], [2.165, 9.711, 17.261], [3.572, 2.686, 14.655], [5.411, 2.116, 12.028], [7.716, 1.423, 19.151], [9.924, 4.76, 14.713], [7.951, 6.573, 15.083], [6.163, 9.448, 20.175], [0.474, 1.18, 14.26], [7.747, 9.439, 15.275], [5.668, 5.828, 15.04], [6.954, 2.08, 15.565]]}, "structure_after_r2SCAN": {"cell_angstrom": [10.5, 10.5, 30.0], "elements": "O O O O Si O O Si Si Si O O Si O O O O Si Si O O O O O Si Si O Si O O O O O Si Si Si O Si Si Si Si O O O O O O Si O O O O O O O O O O Si Si Si O O Si O O Si O O O Si O O O Hf O O Hf O O O Hf O O Hf O Hf Hf O O O O Hf Hf Hf O O O Hf Hf O O O O O O O Hf Hf Hf Hf O O Hf Hf O O O O Hf O O Hf Hf O Hf O Hf O O O Hf O O O O O O Hf O O O O O O O O Th O Po O O Th Th O O O O Po O O O O O Po O Th Po", "tags": "010010111110011101101110100110101000000001110010011010100001000001101110212112121222212221121112211222222211111112221111121121121212121222221211111111111111111111111111", "positions_angstrom": [[6.782, 2.084, 7.623], [9.086, 8.44, 10.765], [2.41, 1.189, 8.421], [6.141, 0.869, 5.384], [1.344, 6.858, 12.015], [6.708, 7.78, 6.652], [9.386, 5.926, 16.711], [0.032, 2.088, 11.029], [10.378, 5.115, 9.918], [5.54, 6.377, 11.286], [0.724, 4.972, 18.647], [4.824, 8.987, 5.505], [7.979, 6.825, 7.07], [5.655, 10.014, 12.184], [4.629, 6.204, 9.962], [0.973, 6.088, 10.626], [10.348, 5.186, 8.306], [2.431, 0.459, 9.864], [8.343, 7.208, 9.993], [9.706, 1.882, 8.026], [1.415, 1.3, 10.78], [5.658, 4.844, 11.941], [8.943, 5.744, 10.351], [5.014, 4.557, 7.821], [5.292, 0.747, 11.263], [10.426, 5.354, 6.69], [1.465, 5.712, 6.238], [6.157, 9.778, 15.455], [2.107, 9.423, 9.459], [2.702, 5.34, 8.516], [0.018, 3.576, 10.396], [10.083, 3.88, 6.134], [6.231, 9.926, 17.094], [9.359, 0.531, 8.86], [7.016, 2.098, 6.011], [4.957, 0.007, 6.112], [5.346, 5.989, 5.562], [6.513, 0.741, 8.481], [1.21, 9.049, 8.144], [5.143, 7.518, 6.172], [9.977, 2.309, 6.48], [6.874, 7.093, 10.702], [10.332, 2.281, 12.632], [3.933, 2.014, 18.454], [9.336, 6.486, 6.195], [7.905, 10.429, 8.499], [3.756, 0.424, 10.787], [2.366, 6.455, 7.389], [0.948, 1.643, 6.145], [4.984, 7.179, 12.566], [6.154, 1.07, 9.967], [7.331, 5.355, 7.259], [10.46, 7.201, 12.902], [8.602, 1.874, 5.671], [4.08, 3.674, 10.207], [1.222, 7.476, 7.934], [6.362, 3.542, 5.61], [3.753, 7.246, 7.035], [2.174, 0.802, 6.825], [8.659, 5.423, 15.335], [5.979, 4.816, 6.54], [10.334, 9.829, 8.419], [5.356, 10.391, 7.71], [4.13, 4.898, 9.137], [1.809, 9.721, 6.796], [5.777, 6.146, 16.818], [4.635, 3.559, 11.752], [3.577, 0.885, 6.004], [9.402, 1.096, 10.386], [3.361, 3.469, 12.766], [1.841, 8.448, 16.275], [8.545, 7.534, 8.39], [7.59, 5.769, 22.477], [7.619, 4.646, 18.603], [2.338, 6.888, 22.774], [9.381, 4.368, 20.33], [5.541, 3.474, 14.39], [9.34, 1.636, 22.775], [3.444, 4.797, 15.3], [7.588, 8.295, 22.285], [5.33, 8.494, 14.909], [4.088, 4.304, 23.874], [4.08, 3.048, 22.291], [5.838, 8.261, 24.237], [2.338, 1.639, 22.775], [5.936, 2.287, 17.015], [5.84, 6.887, 22.769], [4.087, 9.554, 23.872], [2.341, 5.454, 24.304], [0.632, 2.103, 18.525], [10.362, 7.65, 18.465], [0.585, 8.294, 22.288], [7.569, 8.347, 20.241], [2.304, 0.765, 18.561], [4.064, 3.279, 20.117], [5.841, 5.453, 24.297], [0.586, 3.045, 22.293], [2.261, 8.164, 11.874], [5.706, 0.824, 18.592], [5.839, 1.637, 22.774], [9.339, 3.009, 24.245], [2.336, 8.261, 24.243], [5.838, 0.201, 24.3], [2.339, 0.203, 24.301], [4.088, 0.522, 22.482], [7.588, 3.045, 22.29], [2.322, 0.664, 13.784], [9.336, 5.791, 18.836], [7.593, 3.232, 20.135], [0.701, 3.4, 20.165], [4.33, 8.527, 20.177], [2.259, 7.452, 20.414], [2.411, 4.543, 20.46], [0.588, 9.55, 23.872], [7.589, 9.549, 23.87], [9.339, 0.2, 24.302], [4.254, 7.247, 18.749], [3.818, 10.144, 19.221], [2.091, 7.014, 17.095], [9.576, 0.774, 18.99], [9.304, 7.044, 20.672], [7.589, 0.52, 22.483], [2.537, 5.995, 18.862], [5.86, 5.806, 18.777], [9.338, 8.258, 24.24], [0.368, 8.445, 20.167], [1.398, 3.079, 14.903], [7.59, 4.303, 23.87], [5.717, 1.849, 20.515], [9.338, 5.452, 24.299], [2.346, 1.929, 20.566], [0.589, 4.302, 23.877], [9.075, 9.628, 20.078], [5.837, 3.012, 24.242], [5.904, 7.1, 20.651], [0.589, 0.518, 22.482], [0.591, 5.767, 22.484], [2.337, 3.012, 24.247], [9.34, 6.886, 22.77], [4.08, 8.297, 22.288], [9.451, 1.942, 20.694], [4.088, 5.771, 22.482], [0.945, 10.216, 19.58], [9.414, 10.45, 17.222], [5.838, 4.355, 20.328], [2.649, 8.097, 14.893], [4.061, 4.731, 18.558], [8.786, 8.446, 16.694], [10.215, 10.065, 12.98], [8.971, 8.559, 12.811], [0.29, 8.295, 15.726], [7.64, 7.268, 18.555], [1.276, 5.66, 15.03], [3.743, 9.14, 13.186], [7.466, 4.377, 15.548], [5.499, 0.648, 14.827], [2.046, 5.826, 13.033], [2.126, 9.893, 16.978], [3.48, 2.822, 14.698], [5.412, 2.174, 12.019], [7.679, 1.604, 18.86], [9.825, 4.862, 14.41], [7.901, 6.777, 14.767], [6.118, 9.624, 19.87], [0.464, 1.192, 14.209], [7.726, 9.639, 14.984], [5.548, 6.0, 14.805], [6.89, 2.3, 15.32]]}, "run_times": ["melt and quench of 2 cells with the learned potential PET-MAD, 64 runs (168 atoms): 4,283 to 6,099 s each on 4 vCPUs (AMD EPYC).", "r²SCAN relaxation, 128 runs (168 atoms): 510 to 3,477 s each on 16 vCPUs (AMD EPYC, Intel Xeon).", "HSE06 single point, 4 runs (168 atoms): 760 to 1,526 s each on 16 vCPUs (AMD EPYC, Intel Xeon)."]}